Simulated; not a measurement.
{"formula": "BaLaSb2Te6", "space_group": "P2_1/c", "property": "Mössbauer parameters", "of": {"nucleus": "121Sb"}, "method": {"name": "r²SCAN+rVV10", "program": "dft", "known_error": "In our tests its isomer shifts missed 16 measured ones by 0.5 mm/s on average, and its quadrupole couplings missed 83 measured ones of various elements, three of them Sb's, by 10% in the median."}, "notes": ["The parameters are for atoms at rest. Velocities are for the γ ray of 37.13 keV. The coupling is eQVzz, for the ground level's tabulated quadrupole moment Q of −543 mb (Stone, IAEA, INDC(NDS)-0833, 2021). A site's number counts its element's sites in the structure's order.", "The isomer shift is against InSb, from the density at the nucleus by a straight line that is fitted to the measured shifts of 16 sites. In our tests that line put InSb itself at +0.47 mm/s, and not at zero. How well it ranks similar crystals hasn't been tested.", "Spin–orbit coupling is left out, which can move the gradients at and beside Sb and Te. In our tests it moved some heavy elements' by next to nothing, and Bi's in Bi₂Se₃ by over half.", "Where the asymmetry is near 1, the signs and Vzz's axis say little.", "The remaining notes are on the crystal's structure and ground state.", "Without spin–orbit coupling, a narrow gap in r²SCAN+rVV10 of a compound of Sb, Te, Hg or Tl can be too wide as well as too narrow."], "caution": "Some of these results are doubtful; see the notes after them.", "values": {"sites": {"Sb1": {"isomer_shift_mm_per_s": -5.82, "quadrupole_coupling_mm_per_s": 2.62, "Vzz_1e21_V_per_m2": 5.97, "asymmetry": 0.98}, "Sb2": {"isomer_shift_mm_per_s": -5.66, "quadrupole_coupling_mm_per_s": 4.42, "Vzz_1e21_V_per_m2": -10.1, "asymmetry": 0.3, "Vzz_axis": "at 17° to its shortest bond (to Te)"}}, "mean_isomer_shift_mm_per_s": -5.74}, "structure": {"cell": {"a": 4.568, "b": 16.243, "c": 18.278, "beta": 92.72}, "sites": [["Ba", "4e", 0.2441, 0.2131, 0.3303], ["La", "4e", 0.2212, 0.1291, 0.5928], ["Sb", "4e", 0.2173, 0.6208, 0.472], ["Sb", "4e", 0.2424, 0.5214, 0.6957], ["Te", "4e", 0.1899, 0.5355, 0.2051], ["Te", "4e", 0.2153, 0.0787, 0.9126], ["Te", "4e", 0.262, 0.1645, 0.1303], ["Te", "4e", 0.2642, 0.7115, 0.0206], ["Te", "4e", 0.2675, 0.6751, 0.7786], ["Te", "4e", 0.3022, 0.0163, 0.4365]], "relaxed_in": "r²SCAN+rVV10", "starting_structure": "a guess, made by putting other elements into another crystal's structure, and relaxing or resizing it with learned potentials"}, "ground_state": {"method": "r²SCAN+rVV10", "program": "dft", "energy_above_hull_meV_per_atom": 0, "magnetic_order": "none"}, "notes_on_the_results": {"notes": ["At Sb1 the asymmetry is so near 1 that the quadrupole coupling and Vzz have no sign.", "By Löwdin's projections, Sb1's valence shell holds 1.91 s and 2.74 p electrons, of which the p orbital along the axis of Vzz holds 0.89 electrons, and the two across it 0.92 each on average; Sb2's valence shell holds 1.90 s and 2.76 p electrons, of which the p orbital along the axis of Vzz holds 0.97 electrons, and the two across it 0.89 each on average. These counts move charge from anions to cations, so they compare only between sites with like neighbours, and to about 0.03 electron. In our tests an imbalance of under 0.2 electron followed the gradient poorly. In a few test crystals an s electron was worth about −19 mm/s of shift, and a p electron +1."]}, "run_times": {"this_property": ["r²SCAN+rVV10 single point with electric field gradients (40 atoms, 28 k-points): 70 s on 16 vCPUs (Intel Xeon).", "r²SCAN+rVV10 single point (40 atoms, 28 k-points): 95 s on 16 vCPUs (Intel Xeon).", "Together these used 44 vCPU-minutes."]}}